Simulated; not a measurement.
{"formula": "YFe5Ga7", "space_group": "Imm2", "property": "magnetocrystalline anisotropy and orbital moments", "method": {"name": "r²SCAN with spin–orbit coupling, in the projected form, by second variation, summed by tetrahedra, without the spins' canting", "program": "dft", "known_error": "On 20 ferromagnetic metals in our tests, given their measured structures and orders, it had the measured easy direction for 16 and the anisotropy constant within a factor of two for 10, but another order can reverse its sign. r²SCAN has no unique form for spins that can tilt. On 60 random magnets with small cells, in the DFT code but with smearing, older PAW data and coarser k-meshes, the spin–orbit part in its multicollinear form, which we trust less, differed from the projected form's by a median of 21%, and had the other sign for 6."}, "notes": ["The anisotropy field is 2K/M, the magnetic hardness is √(K/μ₀M²), and the bound on the energy product is for a coercivity as large as that field.", "The anisotropy is for 0 K, and includes the dipolar energy. We haven't tested the orbital moments against measurements.", "An element's sites are numbered as they come in the structure.", "The remaining notes are on the crystal's structure and ground state.", "r²SCAN can give a metal moments that are too large, or that the real one lacks, and can choose the wrong order."], "structure": {"cell": {"a": 5.05, "b": 8.661, "c": 8.686}, "sites": [["Y", "2a", 0, 0, 0], ["Fe", "2b", 0, 0.5, 0.2618], ["Fe", "8e", 0.2481, 0.2498, 0.7534], ["Ga", "2a", 0, 0, 0.3405], ["Ga", "2a", 0, 0, 0.6696], ["Ga", "2b", 0, 0.5, 0.7338], ["Ga", "4d", 0, 0.2924, 0.4972], ["Ga", "4d", 0, 0.3418, 0.01]], "relaxed_in": "r²SCAN", "starting_structure": "a calculated one from the Alexandria database"}, "values": {"anisotropy_constant_MJ_per_m3": 0.11, "anisotropy_energy_meV_per_magnetic_atom": 0.026, "easy_axis": "c", "hard_axis": "b", "direction_is_clear_of_the_k_point_error": true, "anisotropy_field_T": 0.39, "magnetic_hardness_parameter": 0.52, "bound_on_the_energy_product_kJ_per_m3": 102, "spin_magnetisation_T": 0.72, "orbital_moments_μB": {"spins along c": {"Y": -0.006, "Fe1": 0.06, "Fe2": 0.062, "Ga1": -0.004, "Ga2": -0.004, "Ga3": -0.003, "Ga5": 0.001}, "spins along a": {"Y": -0.014, "Fe1": 0.057, "Fe2": 0.068, "Ga1": -0.003, "Ga2": -0.002, "Ga3": -0.002, "Ga5": -0.002}}}, "ground_state": {"method": "r²SCAN", "program": "dft", "energy_above_hull_meV_per_atom": 0, "magnetic_order": "ferromagnetic"}, "notes_on_the_results": {"notes": ["Spin–orbit coupling is added to the collinear state by second variation. In r²SCAN the spin moments within atomic spheres are Y −0.09, Fe1 2.74, Fe2 2.49, Ga1 −0.03, Ga2 −0.04, Ga3 −0.05, Ga4 −0.06, Ga5 −0.05 μB.", "The easiest direction is c. Spins along a cost 0.0264 meV per magnetic atom more, and along b, the hardest, 0.1171. The barrier between the first two is K = 0.112 MJ/m³, to within about 0.054 from the k-points and how they are summed.", "In meV per magnetic atom, the energy along a less that along c is made of +0.103 from spin–orbit coupling in second variation with smearing, −0.024 from removing the smearing and −0.053 from the dipolar fields between the atoms (without a sample's shape). Half the change in each element's spin–orbit energy is Y −0.009, Fe +0.136, Ga −0.026. That splits what two elements cause together equally between them, and would add up to the first part if second order were exact.", "Orbital moments are means over a site's atoms, projected on orthogonalised (Löwdin) atomic orbitals, in second variation, and positive where parallel to the atom's spin.", "The dipolar part is summed over the spin density of the run without spin–orbit coupling. It leaves out each atom's field on itself, taking an atom to be all the points that lie nearest to it. With touching spheres as the atoms, it would be −0.051 meV per magnetic atom, in place of −0.053.", "In its projected form, r²SCAN sees the spin density only along the direction that is being tested, so a tilt of the spins away from that direction has no exchange field. Symmetry lets the spins cant when they lie along some of these directions. The projected form leaves out the energy of that canting, which can exceed the whole anisotropy, and reverse its sign.", "The finest k-mesh has 2,400 points. The directions' energies are summed on it by tetrahedra, which have no smearing but converge more slowly with the k-mesh. The density, the spin and orbital moments and the elements' shares have a Gaussian smearing of 0.1 eV. The PAW data and the cutoff, of 561 eV, are the defaults of the DFT code."]}, "run_times": {"this_property": ["r²SCAN single point (13 atoms, 300 k-points, spin-polarised): 39 s on 8 vCPUs (Intel Xeon).", "NumPy and SciPy, dipolar sum over the spin density: 4 s on 8 vCPUs (Intel Xeon).", "r²SCAN single point with force-theorem magnetic anisotropy, continued from the converged state (13 atoms, 300 k-points, 2,400-point k-mesh for the non-self-consistent bands, spin-polarised): 4.6 min on 8 vCPUs (Intel Xeon).", "Together these used 43 vCPU-minutes."]}}